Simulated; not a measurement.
{"fragment": "CH3NCH", "formula": "C2H4N", "face": "η₂-CuAl(001)", "about": "Part of a network of reactions for the thermal atomic layer deposition of CuAl on itself. The slab was cut from the crystal at rev-vdW-DF2's lattice (a = 12.064, b = 4.085, c = 6.914 Å), and is 11.3 Å thick, with its lowest 70% of atoms held and Al and Cu outermost. That cell is monoclinic, with β = 124.9°. In rev-vdW-DF2 it had the lowest surface energy of 43 endings of 6 low-index faces that aren't polar, each in its smallest cell, at chemical potentials midway between those of the film's equilibria with its two neighbouring solids. In rev-vdW-DF2's tests of this slab with Cl, CO and an adatom, a finer k-mesh than the energies' moved an energy of adsorption by up to 0.02 eV (1.6%), a wider cell (where the site was the same) by 0.01 eV (1.1%), and more held layers by 0.05 eV (3.6%), where the percentages are of those energies' mean size. The film is taken to be this form of the crystal, though it may grow in another, or be amorphous.", "method": "Plane-wave PAW DFT. rev-vdW-DF2 made the structures and vibrations, from starts that learned potentials proposed, and r²SCAN+rVV10, optB88-vdW and RPBE are single points on those structures. optB88-vdW is close kin to rev-vdW-DF2, so their agreement shows little, and RPBE has no dispersion, so it binds large fragments too weakly. A star marks what is adsorbed. Each fragment is alone in its cell on a clean face, where a film that grows is crowded and rough. Energies are electronic, with no zero-point energy unless they say so. The slab is Al60Cu55, with its lowest 80 atoms held, in a cell of 1.23 nm² by 27.5 Å, with a dipole correction. Its k-mesh is 2×2 shifted for structures and 3×3 shifted for energies, which are extrapolated from a Gaussian smearing of 0.2 eV. Each energy had a search for lower electronic states. rev-vdW-DF2's also tested for a magnet, and the other methods have spin only where it found one. Free molecules and solids were relaxed in rev-vdW-DF2 too, in cells and meshes of their own, and each method has one cutoff for them and the slab. Atoms count as bonded within 1.22 times the sum of their covalent radii plus 0.1 Å, and hollows of different stacking aren't told apart. Wavenumbers are with the slab held still, so by the reduced mass the stretch of a bond to one of its atoms is too low, by up to about half where that atom is much the lighter.", "search": "The learned potential PET-MAD relaxed 112 starts, which were made by docking it at random sites. It then tried 64 changes to the lowest. Another learned potential relaxed 144 more starts. DFT relaxed 3 of the proposed structures.", "known_errors": ["Against 9 binding energies of H, O and small molecules on Ru, Rh and Ir, derived from measurements, the mean absolute error was 0.33 eV (29% of the mean size) in rev-vdW-DF2, 0.49 (43%) in r²SCAN+rVV10, 0.33 (29%) in optB88-vdW and 0.29 (25%) in RPBE. In rev-vdW-DF2, all of them were too strong. RPBE's error is mostly that of NH₃ and two alkanes, which it binds too weakly or not at all. In rev-vdW-DF2, 7 differences between them of over 0.2 eV (0.61 on average) were 25% off, and 100% had the right sign. So rev-vdW-DF2 missed our pass mark (0.2 eV and 25%, with differences under 50% off and 85% right in sign). Trends between faces are barely tested. No measured case had a halogen, a precursor or a large ligand, or was on Mo or a compound.", "A random 75 early fragments were searched again, about three times as hard and from another seed. In rev-vdW-DF2 that found a state over 0.1 eV lower (3% of a mean formation energy) in 6 of them, by at most 0.8 eV. The larger ones among them had had about 50 to 65 starts on PET-MAD, where later ones have 112."], "formation_energy_eV": {"reaction": "2 CH4(g) + NH3(g) → CH3NCH* + 3.5 H2(g)", "rev-vdW-DF2": 1.6, "r²SCAN+rVV10": 1.94, "optB88-vdW": 1.42, "RPBE": 2.45, "range": "1.03 eV, 56% of their mean size (0.52 eV without RPBE)", "signs": "agree"}, "in_rev-vdW-DF2": {"bonded": "C to 1 Al; N to 1 Al", "bonds_to_the_slab_Å": {"C1–Al(s)": [2.03], "N3–Al(s)": [1.99]}, "own_bonds_Å": {"C1–H2": 1.11, "C1–N3": 1.31, "N3–C4": 1.47, "C4–H5": 1.1, "C4–H6": 1.1, "C4–H7": 1.1}, "bader_charge_e": -0.95, "bader_charges_e": {"C1": 0.03, "H2": 0.01, "N3": -1.37, "C4": 0.31, "H5": 0.03, "H6": 0.02, "H7": 0.02}, "work_function_eV": {"clean": 4.09, "with_it": 3.65}, "largest_move_of_a_slab_atom_Å": 0.4, "poses_and_their_eV_above_it_on_the_structures_mesh": [["C to 1 Al; N to 1 Al", 0.0], ["C to 1 Al and 1 Cu; N to 2 Al", 0.34], ["C to 2 Al; N to 1 Al and 1 Cu", 0.5]], "structure_Å": "C1 0.00 0.00 1.88; H2 -0.36 -0.27 2.90; N3 1.21 0.50 1.85; C4 2.01 0.62 3.07; H5 2.41 1.65 3.15; H6 2.86 -0.07 3.02; H7 1.40 0.39 3.96; Al(s) -1.09 -0.44 0.23; Al(s) 2.03 1.03 0.13"}, "run_times": ["a search for a fragment's poses with the learned potential PET-MAD (122 atoms): 1,188 s on 16 vCPUs (Intel Xeon).", "relaxations with a learned potential, and not DFT (122 atoms): 10 s on one shared H100.", "rev-vdW-DF2 relaxation of a slab, 4 runs (115 to 122 atoms): 71 to 288 s each on 16 vCPUs (AMD EPYC, Intel Xeon).", "rev-vdW-DF2 single point on a slab, with a search for lower electronic states, 3 runs (115 to 122 atoms): 61 to 696 s each on 16 vCPUs (AMD EPYC, Intel Xeon).", "r²SCAN+rVV10 single point on a slab, with a search for lower electronic states, 2 runs (115 to 122 atoms): 171 to 225 s each on 16 vCPUs (AMD EPYC).", "optB88-vdW single point on a slab, with a search for lower electronic states, 2 runs (115 to 122 atoms): 63 to 266 s each on 16 vCPUs (AMD EPYC, Intel Xeon).", "RPBE single point on a slab, with a search for lower electronic states, 2 runs (115 to 122 atoms): 43 to 155 s each on 16 vCPUs (AMD EPYC, Intel Xeon).", "rev-vdW-DF2 force constants of an adsorbate by finite differences in the DFT code, 2 runs (122 atoms): 539 to 1,400 s each on 16 vCPUs (Intel Xeon)."]}